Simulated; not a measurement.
{"formula": "B4C", "space_group": "Cm", "property": "point defect", "of": {"defect": "B vacancy", "site": ["B", "2a", 0.694, 0, 0.8085]}, "method": {"name": "r²SCAN supercell at one k-point, searched from several starting structures in PBEsol, corrected for its size, and set against HSE06's band edges, with the energies of the states that are stable or nearly so from a larger supercell of 315 atoms", "program": "VASP 6.6.1, with our DFT code for the band edges and the permittivity, and pydefect 0.10.1 for the correction", "known_error": "This sort of defect wasn't checked systematically, but donors' levels deeper than 0.1 eV were 0.4 eV from measured ones on average, and anion vacancies' 0.6 eV; formation energies were 0.5 eV off for Schottky and Frenkel pairs, nearly all in halides, and a like calculation of neutral oxygen vacancies was 0.8 eV off; those tests had no larger supercell."}, "notes": ["An element's sites are numbered in the order in which the structure lists them. HSE06 often makes so wide a gap too narrow, by a few tenths of an eV or, in the widest, by over 2 eV, so levels may lie further from one edge or both than is given, and one just inside the true gap may be missed. The edges' error also passes into the formation energies of charged states, and of those with a shallow or localised carrier.", "The remaining notes are on the crystal's structure and ground state.", "The gap in r²SCAN is typically 20 to 30% too narrow, by our tests."], "values": {"host_band_gap_eV": 3.8, "stable_charges": [1, 0, -1], "further_charges_may_be_stable": true, "transition_levels": [{"charges": "+1/0", "above_valence_band_eV": 0.54, "below_conduction_band_eV": 3.26}, {"charges": "0/-1", "above_valence_band_eV": 1.35, "below_conduction_band_eV": 2.45}], "formation_energy_with_fermi_level_at_valence_band_top_eV": {"+1": 0.98, "0": 1.53, "-1": 2.87}, "formation_energy_with_fermi_level_in_mid_gap_eV": 0.97, "growth_for_these_energies": {"favours_the_defect": "most", "chemical_potentials_from_elements_at_0_K_eV": {"B": -0.16}, "in_equilibrium_with": ["elemental C"]}, "opposite_growth": {"chemical_potentials_from_elements_at_0_K_eV": {"B": -0.02}, "in_equilibrium_with": ["solid B₁₃C₂ from the Materials Project"], "adds_to_formation_energy_eV": 0.14}, "unpaired_electrons": {"+1": 0, "0": 1, "-1": 0}, "capture_of_a_carrier": {"charge_before": 0, "captures": "electron", "zero_phonon_line_eV": 2.45, "relaxation_energy_eV": 0.51, "mean_phonon_energy_meV": 47, "huang_rhys_factor": 10.9, "classical_barrier_to_nonradiative_capture_eV": 1.86, "emission_peak_if_radiative_eV": 1.95, "emission_width_at_300_K_eV": 0.43}}, "structure": {"cell": {"a": 8.753, "b": 5.594, "c": 5.045, "beta": 118.8}, "sites": [["B", "2a", 0, 0, 0], ["B", "2a", 0.1853, 0, 0.6569], ["B", "2a", 0.3835, 0, 0.6313], ["B", "2a", 0.694, 0, 0.8085], ["B", "4b", 0.0249, 0.1625, 0.324], ["B", "4b", 0.1327, 0.2567, 0.1186], ["B", "4b", 0.251, 0.2543, 0.5142], ["B", "4b", 0.3567, 0.161, 0.3041], ["C", "2a", 0.1965, 0, 0.9945], ["C", "2a", 0.5729, 0, 0.9234], ["C", "2a", 0.8176, 0, 0.701]], "relaxed_in": "r²SCAN", "starting_structure": "a calculated one from the Alexandria database"}, "ground_state": {"method": "r²SCAN", "program": "our DFT code", "energy_above_hull_meV_per_atom": 0, "magnetic_order": "none"}, "notes_on_the_results": {"notes": ["Charges from +3 to −1 were calculated, in a supercell of 120 atoms whose images lie 10.1 Å apart. There, at one mean-value k-point, away from Γ, VASP relaxed 54 defect structures with PBEsol, and then, with r²SCAN, the best at each charge that the defect held. A relaxation stops, often at its first step in the second functional, once it is predicted to gain under 4 meV more in the first or 8 meV in the second, and that gain is counted. One that runs out of steps may have up to 50 meV left. The size correction (after Kumagai and Oba) uses a static permittivity of 7.3 to 8.2 by axis. Each of three sites of B had its own search through the charges. The numbers here are for the site B4, on which the defect costs least in r²SCAN, to within 0.1 eV, in mid-gap. Of the eight sites that B has, only three were calculated.", "Aligned by the mean electrostatic potential, HSE06's valence-band top lies 0.44 eV below r²SCAN's, and its conduction-band bottom 0.12 eV above r²SCAN's, whose gap is 3.24 eV with the supercell's settings. Unless it is said below, a deep level stays put while those edges move, so its depth changes by that edge's shift.", "With r²SCAN, VASP also relaxed the states that are stable or nearly so in a larger supercell, of 315 atoms whose images lie 13.3 Å apart, and corrected them likewise. That changed their energies by −0.03 eV at +1, −0.02 eV at 0 and −0.05 eV at −1. The results include those changes, while the structures, the relaxation that follows a capture and any other state's energy are the first cell's. Counting from the valence-band top, the first cell alone gave (+1/0) at 0.53 eV; (0/−1) at 1.38 eV.", "At a charge of +1, its 2 nearest C (at first 1.43 Å away) move about 0.1 Å outwards. At a charge of 0, with one unpaired electron and 58% of the atoms' spin on two C, its 2 nearest C (at first 1.43 Å away) move by under 0.05 Å on average. At a charge of −1, its 2 nearest C (at first 1.43 Å away) move about 0.5 Å inwards.", "At a charge of 0 the defect can capture an electron from the conduction-band bottom, which frees 2.45 eV. The atoms then move, by 2.7 amu^½ Å in mass-weighted distance, and give 0.51 eV to phonons, so the emission peaks at 1.95 eV. Of that relaxation, 0.04 eV is the correction for the cell's size, mostly for the ions' polarisation beyond it. The motion and its forces are only those within the cell. By the forces that set off that motion, the phonons' mean energy is 47 meV, and so the Huang–Rhys factor is 11. That makes the band 0.36 eV wide at half its height in the cold, and 0.43 eV at 300 K. The two states' parabolas cross 1.9 eV up, which is the classical barrier to capture without light. Any error in HSE06's gap passes into these energies. Stiff modes rule the phonons' mean energy, so the Huang–Rhys factor is a lower bound. In our tests in GaN, this method's emission peaks were 0.15 to 0.9 eV too low.", "The levels on the other sites are only for information, and are from r²SCAN's energies in the first supercell, counted from HSE06's valence-band top. On B3 it costs 0.05 eV less in mid-gap, and has (0/−1) shallow, about 0.13 eV from the valence-band top by a hydrogen-like model. On B1 it costs 0.04 eV less in mid-gap, and has (0/−1) shallow, about 0.13 eV from the valence-band top by a hydrogen-like model. Another site is within 0.1 eV of the cheapest somewhere in the gap, and its donor, acceptor and deepest levels may differ from the reported site's by over 0.25 eV, so the real crystal may have both sites' levels.", "With the Fermi level less than 0.93 eV below the conduction-band bottom its energy is below zero, so it would form until it had pushed the Fermi level back."]}, "run_times": {"this_property": ["Our DFT code, r²SCAN single point (15 atoms, 80 k-points): 5 s on 4 vCPUs (AMD EPYC).", "Our DFT code, HSE06 single point with band energies (15 atoms, 60 k-points, bands at 4 k-points): 23 s on 16 vCPUs (AMD EPYC).", "Our DFT code, r²SCAN single point with band energies (15 atoms, 180 k-points, bands at 4 k-points): 7 s on 4 vCPUs (AMD EPYC).", "Our DFT code, r²SCAN DFPT Γ-point phonons, permittivity and Born charges with their ground state (15 atoms, 80 k-points, 80-point k-mesh for the density and further k-points of its own for the field's response): 17 s on 16 vCPUs (AMD EPYC).", "pydefect, finite-size charge corrections, 62 runs: 1 to 3 s each on 4 vCPUs, summing to 2.5 min.", "Its runs, timed or not, include those on the perfect crystal, and any on an element, but not those behind its hull of competing phases."]}}